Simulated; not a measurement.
{"formula": "TiNbMoAl", "space_group": "P4mm", "property": "optical response and colour of a metal", "method": {"name": "r²SCAN", "program": "dft", "known_error": "In our tests on 21 metals, its reflectance near 633 nm missed the measured one by 4 percentage points in the median, but by 19 to 28 in copper, TiN and AuAl₂, and in an earlier test by 38 in VN."}, "notes": ["The spectrum is that of independent particles, without local fields or spin–orbit coupling. The free electrons' damping isn't calculated, but taken as 0.1 eV. The transitions between bands are smeared by 0.1 eV, and their lifetimes, which would smooth peaks and dips, are left out.", "A reflectance is a flat surface's at normal incidence, and the colour is that of its mirror reflection in daylight. They and ε are means over polarisations. The film is free-standing and has that mean ε, and the sunlight is AM1.5G. The sphere is far smaller than the wavelength, and a value for a range is a mean over photon energy. The dip is the lowest clear local minimum from 390 to 750 nm, and its place is only rough.", "The lowest plasmon is taken as the first energy at which ε₁ rises through zero with an ε₂ under 2, or under 5 if that zero is sharp. The strongest peak of energy loss can lie far higher. Over 8 eV ε₁ often grazes zero, so the plasmon can be many eV wide, and another zero could have counted. Its energy hasn't been tested against measurement."], "values": {"unscreened_plasma_energy_of_free_electrons_eV": 2.94, "least_unscreened_plasma_energy_over_polarisations_eV": 2.7, "polarisation_of_plasmon_and_onset": "across c", "lowest_plasmon_eV": 20.05, "interband_onset_eV": null, "reflectance_percent": {"450 nm": 56, "550 nm": 61, "633 nm": 59, "650 nm": 58}, "permittivity_at_633_nm": {"ε1": 9.2, "ε2": 34}, "dip_in_reflectance": {"wavelength_nm": 410, "reflectance_percent": 54}, "interband_ε2": {"0.5 eV": 46, "0.75 eV": 46, "1 eV": 50, "1.25 eV": 43, "1.5 eV": 36, "2 eV": 34, "3 eV": 21, "5 eV": 11}, "colour_CIELAB": {"L*": 82, "a*": -3, "b*": 3, "C*": 4}, "sunlight_absorbed_by_an_opaque_piece_percent": 40, "daylight_through_a_10_nm_film_percent": 13, "width_of_hyperbolic_range_eV": 0.0, "absorption_of_a_small_sphere_in_water_um2_per_um3": {"400 to 700 nm": 9.7, "700 to 1350 nm": 3.1}, "mean_interband_ε2_from_800_to_2500_nm": 45}, "structure": {"cell": {"a": 3.269, "c": 6.141}, "sites": [["Ti", "1a", 0, 0, 0], ["Nb", "1a", 0, 0, 0.4758], ["Mo", "1b", 0.5, 0.5, 0.234], ["Al", "1b", 0.5, 0.5, 0.7418]], "relaxed_in": "r²SCAN", "starting_structure": "a calculated one from the Alexandria database"}, "ground_state": {"method": "r²SCAN", "program": "dft", "energy_above_hull_meV_per_atom": 17, "magnetic_order": "none"}, "notes_on_the_results": {"notes": ["The free electrons' plasma energy is 2.94 eV (3.1 across c and 2.7 along c). The plasmon is given for light polarised across c, where the crystal conducts best. That polarisation's ε₁ first rises through zero at 0.33 eV, but with an ε₂ of 59 that is too damped to count as a plasmon. The lowest zero that is sharp, or has little loss, is the plasmon at 20.05 eV.", "Up to 8 eV, the mean ε₂ of the transitions between bands has a local peak of 51 at 1.0 eV. For light polarised across c, the ε₂ of the transitions between bands is already over 1 at 0.3 eV, the lowest energy that is looked at, so no onset is given. A clear window, in which it stays under 1 just above the plasmon, is looked for only where the plasmon lies under 5 eV.", "The absorption of a small sphere of it in water has no strong, clear peak between 0.5 and 5 eV, but rises to 44 μm² per μm³ by 5 eV. The sphere's plasmon needs ε₁ near −3.5 and a small ε₂.", "From 2.72 eV to 3.35 eV, ε₁ is negative for one polarisation and positive for another, and that is the widest of several such stretches. But to count as hyperbolic it has to be larger in size than ε₂ in both, and no such range is 0.05 eV wide. Within that stretch it comes nearest at 2.86 eV, where ε is −1.9 + 22i across c and 1.8 + 19i along c."]}, "run_times": {"this_property": ["r²SCAN single point with independent-particle optics (4 atoms, 968 k-points, 484-point k-mesh for the optics, 58 bands, k·p interpolation between the k-points): 41 s on 4 vCPUs (AMD EPYC)."]}}